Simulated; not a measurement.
{"film": "amorphous In–Zn oxide (In:Zn = 1:2)", "defect": "two H in an oxygen vacancy", "method": "Plane-wave PAW DFT in VASP 6.6.1, with the potentials In_d, Ga_d_GW, Zn, O and H, at 450 eV, in a periodic amorphous cell of about 72 metal atoms, made self-consistent at the one k-point (¼, ¼, ¼). Each run begins with a rough one in PBEsol, which in a charged cell gives a BRMIX warning, as it starts from neutral atoms. Every run is a single point at a structure that r²SCAN relaxed in our DFT code, in a cell that a learned potential had quenched. A defect's structure is a minimum from a search about one site. It needn't be the lowest there, nor its charge the stable one. The cell has one defect for about 100 O, and a uniform background cancels any charge. Its O are matched to the perfect film's by the least movement, which also names any vacant site, and a distance from the defect is from the nearest of that site and its H. r²SCAN and LAK are meta-GGAs, and HSE06 is a screened hybrid. A quadrupole coupling, as NMR sees it, is C_Q = eQV_zz/h, where V_zz is the largest principal value in size of the electric field gradient at the nucleus, with the atoms at rest and no spin. η is that tensor's asymmetry, from 0 to 1, and near 1 the sign of C_Q means little. Q is 2.85783 for ²H, −25.58 for ¹⁷O, 772 for ¹¹⁵In, 107 for ⁷¹Ga and 122 for ⁶⁷Zn, in mb (Pyykkö, Mol. Phys. 116, 1328, 2018), the last good to 8%. The cores are frozen, so their polarisation is left out. The atoms described are any H, any hydroxyl's O, the nearest metal to any H on metal and, where electrons are trapped, the nearby metal or pair of metals whose spheres gain most s electrons in r²SCAN. Beside an H, those must also match the metals that hold the electrons in our DFT code. If that leaves no O or no metal, the most changed one is added, which is that within 4 Å whose 1s level the defect moves most, up or down. In, Ga and Zn count as bonded to O within 2.65, 2.35 and 2.5 Å, and to H within 2.45, 2.2 and 2.25, and H to O within 1.3.", "film's_making": "The film is modelled by 7 cubic, periodic and stoichiometric cells of 156 atoms, with no surface and no hydrogen of their own. A learned potential cooled each from a melt, at 10 K/ps from 1,900 to 700 K, at no pressure. 1 more of this film's cells was dropped for beginning to crystallise. r²SCAN relaxed the cells to zero pressure, though a cube keeps a shear stress of about 1 GPa, and aged them: it put a vacancy (neutral, and +2) or a proton at each O, or a hydride beside each metal atom, relaxed, undid that and relaxed again, and kept any form that was over 0.04 eV lower with no O–O or metal–metal bond. A wider search can still find lower ones. A sputtered or ALD film isn't made so, and its structure may differ.", "known_errors": "Against PySCF's r²SCAN with all electrons in 11 small molecules, the gradients at In, Ga and Zn were on average 10 to 12% too small with the usual potentials, and 2 to 4% with semicore ones, which free the next s and p shells. With either they were about 4% too small at O, and 3% too large at H. In four cells of amorphous InGaZnO₄, semicore potentials raised In's by 10%, Ga's by 9% and Zn's by 4%. No value here is corrected for that. In five defects' cells with the usual potentials, a cutoff of 600 eV or four k-points moved an element's in r²SCAN by under 1% on average. No larger cell was tried, and no second code has repeated a film.", "lab_check": "Against seven measured couplings of Zn, Ga and O in crystalline oxides and hydroxides, r²SCAN's median miss was 20%, which misses our bar of 15%, LAK's 20% and HSE06's 18%. r²SCAN's were 20 to 26% too small at three Ga, 43% at the one Zn, and up to 17% too large at three O. With semicore potentials, which we tried afterwards, its median miss was 18%. We found none at In or H, or in a film.", "series": "Quadrupole couplings: pairs of H in oxygen vacancies in amorphous In–Zn oxide (In:Zn = 1:2)", "cell": {"name": "cell 5, site 74", "atoms_with_no_defect": "In24 Zn48 O84", "side_Å": 12.48, "film's_density_g/cm³": 6.17}, "charge": "0", "hydrogen_is": "two H on metals", "metals_about_the_vacant_site_in_the_perfect_film": "InZn3", "atoms_within_4_Å_of_the_defect_or_described_below,_by_their_numbers_in_this_cell,_xyz_in_Å": "the vacant site: -0.66 -0.44 1.89; H 155: 0.00 0.00 0.00; H 156: -1.29 -1.31 1.87; Zn 45: 0.84 -0.95 1.01; Zn 62: -1.08 -2.06 3.29; In 5: -1.94 -0.16 0.62; O 99: -1.14 1.36 2.28; O 140: 1.05 -1.87 2.80; O 148: -1.89 1.59 -0.56; O 146: -2.08 -1.97 -0.50; Zn 31: -1.18 -3.50 0.48; O 91: -1.71 -3.83 2.32; O 153: -2.29 -0.61 4.17; O 147: 2.46 0.18 0.89; Zn 70: 0.11 1.50 3.67; In 11: -0.09 2.16 -1.84; O 108: -0.41 0.21 -2.81; O 75: 0.67 -2.82 0.33; Zn 39: 2.83 -0.06 -0.96; O 137: -3.78 0.34 1.56; O 77: 1.94 1.45 -1.83; Zn 53: -1.53 -1.34 -2.25; Zn 26: 1.93 2.21 0.92; In 12: -2.99 1.21 3.34; O 83: 0.47 3.31 -0.03; O 104: 2.14 -1.45 -2.13; O 121: -4.26 -2.81 1.40; Zn 42: 0.95 -2.90 -1.53; O 112: 0.54 0.28 5.09; In 1: -1.40 3.05 0.97; Zn 40: 1.40 -0.03 -3.28; O 74: -0.48 -3.26 4.77; In 8: 2.06 -0.76 4.21; Zn 47: 1.68 -3.49 1.84; O 128: 1.63 2.38 2.84; Zn 24: -3.90 -2.75 -0.53", "nuclei": [{"nucleus": "²H of atom 155", "is": "an H on metal", "neighbours_(and_how_many_O_each_metal_has)": "Zn at 1.62 Å (3 O), In at 2.04 Å (4 O); nearest O at 2.53 and 2.62 Å", "C_Q_MHz": {"r²SCAN": 0.048, "LAK": 0.05, "HSE06": 0.049}, "η": {"r²SCAN": 0.64, "LAK": 0.65, "HSE06": 0.64}}, {"nucleus": "²H of atom 156", "is": "an H on metal", "neighbours_(and_how_many_O_each_metal_has)": "Zn at 1.62 Å (4 O), In at 1.82 Å (4 O); nearest O at 2.58 and 2.59 Å", "C_Q_MHz": {"r²SCAN": 0.096, "LAK": 0.098, "HSE06": 0.099}, "η": {"r²SCAN": 0.08, "LAK": 0.09, "HSE06": 0.09}}, {"nucleus": "¹⁷O of atom 146", "is": "the most changed O within 4 Å", "neighbours_(and_how_many_O_each_metal_has)": "Zn at 1.94 Å (4 O), Zn at 1.98 Å (4 O), Zn at 2.02 Å (4 O), In at 2.13 Å (4 O)", "from_the_defect_Å": 2.59, "in_the_perfect_film": "Zn at 1.97 Å (4 O), Zn at 2.03 Å (4 O), In at 2.05 Å (4 O), Zn at 2.05 Å (4 O)", "moved_from_there_Å": 0.06, "in_the_perfect_film_in_r²SCAN": {"C_Q_MHz": -3.15, "η": 0.77}, "C_Q_MHz": {"r²SCAN": -3.22, "LAK": -3.14, "HSE06": -3.31}, "η": {"r²SCAN": 0.42, "LAK": 0.41, "HSE06": 0.42}}, {"nucleus": "⁶⁷Zn of atom 45", "is": "the nearest metal to an H on metal", "neighbours": "O at 1.98, 2.00 and 2.02 Å; H at 1.62 Å; nearest metal Zn at 2.80 Å", "from_the_defect_Å": 1.62, "in_the_perfect_film": "O at 1.90, 1.92, 1.94 and 2.06 Å; nearest metal Zn at 2.66 Å", "moved_from_there_Å": 0.27, "in_the_perfect_film_in_r²SCAN": {"C_Q_MHz": 23.1, "η": 0.47}, "C_Q_MHz": {"r²SCAN": 29.1, "LAK": 29.7, "HSE06": 29.5}, "η": {"r²SCAN": 0.52, "LAK": 0.52, "HSE06": 0.53}}, {"nucleus": "⁶⁷Zn of atom 62", "is": "the nearest metal to an H on metal", "neighbours": "O at 1.99, 2.08, 2.11 and 2.20 Å; H at 1.62 Å; nearest metal Zn at 3.05 Å", "from_the_defect_Å": 1.62, "in_the_perfect_film": "O at 2.04, 2.05, 2.08, 2.09 and 2.35 Å; nearest metal Zn at 3.03 Å", "moved_from_there_Å": 0.15, "in_the_perfect_film_in_r²SCAN": {"C_Q_MHz": -16.2, "η": 0.85}, "C_Q_MHz": {"r²SCAN": -22.2, "LAK": -23.0, "HSE06": -22.8}, "η": {"r²SCAN": 0.74, "LAK": 0.75, "HSE06": 0.74}}], "other_atoms_within_4_Å": {"columns": "the atom (and its neighbours), its distance from the defect in Å, C_Q in MHz in the perfect film in r²SCAN, the same here in r²SCAN, LAK and HSE06, and η here in r²SCAN", "rows": ["In 5 (4 O and 2 H, was 4 O) 1.82 -209 194 -194 200 0.99", "O 99 (In3Zn, was In2Zn2) 1.91 -3.10 -2.40 -2.31 -2.46 0.91", "O 140 (InZn3) 2.41 -3.18 -2.01 -1.88 -2.13 0.86", "O 148 (In4) 2.53 -2.27 -1.93 -1.78 -2.03 0.41", "Zn 31 (4 O) 2.60 -11.9 -14.5 -14.9 -14.9 0.68", "O 91 (In2Zn2) 2.60 1.78 -1.59 -1.52 -1.66 0.62", "O 153 (InZn3) 2.60 3.13 3.47 3.41 3.55 0.81", "O 147 (Zn4) 2.62 1.84 -1.70 -1.67 -1.72 0.45", "Zn 70 (4 O) 2.75 13.3 24.8 25.3 25.2 0.60", "In 11 (6 O) 2.84 251 232 230 245 0.49", "O 108 (InZn3) 2.85 -1.87 2.47 2.31 2.57 0.74", "O 75 (Zn4) 2.91 1.93 1.57 1.49 1.63 0.64", "Zn 39 (4 O) 2.99 12.2 -12.8 -12.9 -13.4 0.78", "O 137 (In3Zn) 3.00 2.70 1.98 1.83 2.11 0.81", "O 77 (In2Zn2) 3.03 2.31 2.26 2.11 2.41 0.62", "Zn 53 (4 O) 3.04 21.1 23.3 23.8 23.6 0.83", "Zn 26 (4 O) 3.08 15.4 11.6 11.8 11.6 0.80", "In 12 (5 O) 3.20 -284 266 265 286 0.62", "O 83 (In3Zn, was In2Zn) 3.34 1.86 1.82 1.79 1.83 0.61", "O 104 (Zn4) 3.35 1.68 1.61 1.54 1.67 0.40", "O 121 (In2Zn) 3.36 4.26 4.92 4.55 5.17 0.40", "Zn 42 (4 O) 3.41 13.9 15.4 15.7 15.7 0.44", "O 112 (In2Zn2) 3.50 -3.24 -3.35 -3.11 -3.57 0.32", "In 1 (6 O) 3.50 -138 -106 -105 -111 0.91", "Zn 40 (4 O) 3.57 25.7 26.7 27.3 27.3 0.57", "O 74 (In2Zn2) 3.58 -3.18 -3.20 -3.05 -3.33 0.26", "In 8 (4 O) 3.59 158 -230 -228 -247 0.48", "Zn 47 (4 O) 3.68 -18.6 -19.3 -19.6 -20.3 0.23", "O 128 (Zn4) 3.76 -2.11 1.67 1.54 1.74 0.73", "Zn 24 (4 O) 3.83 -21.9 -15.0 -15.2 -15.6 0.14"]}, "run_times": ["r²SCAN ground state, with core levels and field gradients, in VASP, 2 runs (156 to 157 atoms): 573 to 615 s each on 16 vCPUs (AMD EPYC).", "LAK ground state, with core levels and field gradients, in VASP (157 atoms): 1,080 s on 16 vCPUs (AMD EPYC).", "HSE06 ground state, with core levels and field gradients, in VASP (157 atoms): 2,369 s on 16 vCPUs (AMD EPYC)."]}